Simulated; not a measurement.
{"formula": "CaNiIr2Al4", "space_group": "R-3m", "property": "plasma frequency and Fermi velocity", "method": {"name": "r²SCAN", "program": "The DFT code and BoltzTraP2 26.3.1", "known_error": "In our tests on 28 metals, its plasma frequencies missed the measured ones by 13% in the median and were mostly too high, most of all in the magnets Fe and FeSn, at 1.7 and 2.6 times the measured."}, "notes": ["BoltzTraP2 interpolated the bands from 512 irreducible k-points. The sums over the Fermi surface are at 300 K, without spin–orbit coupling. The plasma frequency is Drude's, unscreened. All electrons are taken to have one mean free path λ, which isn't calculated. Correlations that make electrons heavier are left out.", "These are the figures of the magnetic order that is given, and can change much with that order."], "caution": "The crystal's structure or ground state is in some doubt; see the notes after the results.", "values": {"plasma_frequency_eV": 4.2, "rms_fermi_velocity_1e5_m_per_s": 5.68, "resistivity_times_mean_free_path_1e-16_ohm_m2": 19.6, "lowest_plasma_frequency_eV": 1.86, "highest_plasma_frequency_eV": 4.97, "resistivity_times_mean_free_path_along_best_axis_1e-16_ohm_m2": 15.2, "resistivity_times_mean_free_path_along_worst_axis_1e-16_ohm_m2": 47.2, "spin_polarisation_of_current_percent": 24}, "structure": {"cell": {"a": 4.173, "c": 26.45}, "sites": [["Ca", "3a", 0, 0, 0], ["Ni", "3b", 0, 0, 0.5], ["Ir", "6c", 0, 0, 0.2318], ["Al", "6c", 0, 0, 0.1348], ["Al", "6c", 0, 0, 0.4094]], "relaxed_in": "r²SCAN", "starting_structure": "a calculated one from the Alexandria database"}, "ground_state": {"method": "r²SCAN", "program": "dft", "energy_above_hull_meV_per_atom": 80, "magnetic_order": "ferromagnetic", "kind_of_order_is_decided_in_this_method": false}, "notes_on_the_results": {"notes": ["The plasma frequency is 4.97 eV in the ab plane and 1.86 along c, with a root mean square of 4.20.", "The resistivity times λ is 15.2 × 10⁻¹⁶ Ω m² in the ab plane and 47.2 along c, with a harmonic mean of 19.6.", "The mean plasma frequency is 3.30 eV for the majority spin and 2.59 eV for the minority spin, which add in squares. In these sums the two spins have 0.21 and 0.14 states per eV and atom, with root-mean-square velocities of 5.72 and 5.62 × 10⁵ m/s. With one relaxation time, the current's spin polarisation is 24%, in favour of the majority spin.", "The remaining notes are on the crystal's structure and ground state.", "The magnetic order is undecided, since a rougher run with opposed spins, which are slight within the atomic spheres, ended near or below parallel spins and wasn't followed up. DFT often gives a metal weak moments that the real one lacks, so this one's may not be real."]}, "run_times": {"this_property": ["r²SCAN single point with band energies, 5 runs (8 atoms, 722 k-points, spin-polarised): from 11 s (bands at 80 k-points) to 25 s (bands at 320 k-points) on 16 vCPUs (AMD EPYC), summing to 94 s.", "BoltzTraP2, band interpolation and Boltzmann transport, 3 runs (8 atoms, 11 bands): from 16 s (80 irreducible k-points) to 21 s (512 irreducible k-points) on 4 vCPUs (AMD EPYC), summing to 57 s.", "Together these used 29 vCPU-minutes."]}}